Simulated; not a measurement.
{"formula": "Sc2ZrAl", "space_group": "I-4m2", "property": "magnetic ground state among collinear orders", "method": {"name": "r²SCAN", "program": "dft", "known_error": "On metals with no moment on V to Ni or in an f shell in our tests, it told rightly whether a magnet has a net moment or is an antiferromagnet in 4 of 7, gave moments to 7 of 18 that have no magnetic order, and made weak magnets' moments several times too large. Its competing phases and elements may have used any of our builds. Put on one zero, their energies agreed within 0.13 meV per atom in nine of ten, but about one magnetic run in fifty ended in another state."}, "notes": ["The moments are spins alone, and a site's is that within a sphere whose radius is about 0.4 of its atom's shortest bond.", "A label such as Sc1 counts that element's sites, in the structure's order.", "r²SCAN can give a metal moments that are too large, or that the real one lacks, and can choose the wrong order."], "caution": "Some of these results are doubtful; see the notes after them.", "values": {"magnetic_order": "antiferromagnetic", "kind_of_order_is_decided_in_this_method": true, "net_moment_μB_per_formula_unit": 0.0, "site_moments_μB": {"Sc1": [0.15, -0.15], "Sc2": [0.05, -0.05], "Zr": [0.54, -0.54]}, "list_of_orders": [{"order": "spins opposed in half of the Zr–Zr pairs at 4.33 Å (0.1 μB on Sc)", "energy_meV_per_magnetic_atom": -23}, {"order": "parallel spins (0.3 μB on Sc)", "energy_meV_per_magnetic_atom": 0}, {"order": "spins opposed in all of the Zr–Zr pairs at 4.33 Å (0.1 μB on Sc)", "energy_meV_per_magnetic_atom": 13.1}]}, "structure": {"cell": {"a": 4.328, "c": 9.206}, "sites": [["Sc", "2a", 0, 0, 0], ["Sc", "2c", 0, 0.5, 0.25], ["Zr", "2b", 0, 0, 0.5], ["Al", "2d", 0, 0.5, 0.75]], "relaxed_in": "r²SCAN", "starting_structure": "a calculated one from the Alexandria database"}, "ground_state": {"method": "r²SCAN", "program": "dft", "energy_above_hull_meV_per_atom": 66}, "notes_on_the_results": {"notes": ["By their coarse meshes of k-points, the list's energies can be several meV off.", "Spins are opposed in half of the Zr–Zr pairs at 4.33 Å and in half at 5.53 Å. The spins form alternating (101) layers, 3.9 Å apart.", "This is the lowest state found from ten collinear starts. The list's distances and energies, per Zr, are from rougher runs with fewer k-points, on the structure relaxed from parallel spins. The order that ends lowest has half of Sc1–Zr at 3.06 Å, half of Zr–Zr at 4.33 Å and half of Sc1–Zr at 4.60 Å opposed. With the two compared states relaxed and with the full k-points, this state lies 26 meV per Zr below parallel spins. The list leaves out further states, from +27 up.", "In its magnetic order, a distortion strains the crystal by up to 0.5% and shifts atoms by up to 0.01 Å, which is averaged out in the structure that is given."]}}